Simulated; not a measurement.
{"formula": "Rh4Pt5Cu", "space_group": "P4/mmm", "property": "optical response and colour of a metal", "method": {"name": "r²SCAN", "program": "dft", "known_error": "In our tests on 21 metals, its reflectance near 633 nm missed the measured one by 4 percentage points in the median, but by 19 to 28 in copper, TiN and AuAl₂, and in an earlier test by 38 in VN."}, "notes": ["The spectrum is that of independent particles, without local fields or spin–orbit coupling. The free electrons' damping isn't calculated, but taken as 0.1 eV. The transitions between bands are smeared by 0.1 eV, and their lifetimes, which would smooth peaks and dips, are left out.", "A reflectance is a flat surface's at normal incidence, and the colour is that of its mirror reflection in daylight. They and ε are means over polarisations. The film is free-standing and has that mean ε, and the sunlight is AM1.5G. The sphere is far smaller than the wavelength, and a value for a range is a mean over photon energy.", "These are the figures of the magnetic order that is given, and can change much with that order. The plasma energy and colour can be far off if the moments are false.", "The lowest plasmon is taken as the first energy at which ε₁ rises through zero with an ε₂ under 2, or under 5 if that zero is sharp.", "The remaining notes are on the crystal's structure and ground state.", "The magnetic orders were compared without spin–orbit coupling, which is strong on Rh, and can change which is lowest.", "r²SCAN can give a metal moments that are too large, or that the real one lacks, and can choose the wrong order."], "caution": "The crystal's structure or ground state is in some doubt; see the notes after the results.", "structure": {"cell": {"a": 2.739, "c": 19.146}, "sites": [["Rh", "2g", 0, 0, 0.1023], ["Rh", "2g", 0, 0, 0.3041], ["Pt", "1c", 0.5, 0.5, 0], ["Pt", "2h", 0.5, 0.5, 0.2033], ["Pt", "2h", 0.5, 0.5, 0.4055], ["Cu", "1b", 0, 0, 0.5]], "relaxed_in": "r²SCAN", "starting_structure": "a calculated one from the Alexandria database"}, "values": {"unscreened_plasma_energy_of_free_electrons_eV": 6.14, "least_unscreened_plasma_energy_over_polarisations_eV": 5.16, "polarisation_of_plasmon_and_onset": "across c", "lowest_plasmon_eV": null, "interband_onset_eV": null, "reflectance_percent": {"450 nm": 72, "550 nm": 76, "633 nm": 78, "650 nm": 78}, "permittivity_at_633_nm": {"ε1": -25, "ε2": 26}, "interband_ε2": {"0.5 eV": 245, "0.75 eV": 108, "1 eV": 62, "1.25 eV": 43, "1.5 eV": 36, "2 eV": 24, "3 eV": 13, "5 eV": 4.5}, "plasmonic_quality_−ε1/ε2_at_633_nm": 0.99, "colour_CIELAB": {"L*": 90, "a*": 0, "b*": 3, "C*": 3}, "sunlight_absorbed_by_an_opaque_piece_percent": 20, "daylight_through_a_10_nm_film_percent": 15, "width_of_hyperbolic_range_eV": 0.0, "absorption_of_a_small_sphere_in_water_um2_per_um3": {"400 to 700 nm": 9.4, "700 to 1350 nm": 1.8}, "mean_interband_ε2_from_800_to_2500_nm": 83}, "ground_state": {"method": "r²SCAN", "program": "dft", "energy_above_hull_meV_per_atom": 22, "magnetic_order": "ferrimagnetic", "kind_of_order_is_decided_in_this_method": false}, "notes_on_the_results": {"notes": ["The free electrons' plasma energy is 6.14 eV (6.6 across c and 5.2 along c). The plasmon is given for light polarised across c, where the crystal conducts best. That polarisation's ε₁ first rises through zero at 8.14 eV, but with an ε₂ of 2.8 that is too damped to count as a plasmon. With such a loss a zero counts only if its width is under a fifth of its energy, and this one's width is 5.10 eV. That polarisation has no plasmon up to 24 eV.", "For light polarised across c, the ε₂ of the transitions between bands is already over 1 at 0.3 eV, the lowest energy that is looked at, so no onset is given.", "The absorption of a small sphere of it in water has no strong, clear peak between 0.5 and 5 eV, but rises to 116 μm² per μm³ by 5 eV. The sphere's plasmon needs ε₁ near −3.5 and a small ε₂.", "From 7.73 eV to 8 eV, the highest that is looked at, ε₁ is negative for one polarisation and positive for another. But to count as hyperbolic it has to be larger in size than ε₂ in both, and no such range is 0.05 eV wide. Within that stretch it comes nearest at 7.97 eV, where ε is −0.17 + 2.8i across c and 0.18 + 2.8i along c.", "The remaining notes are on the crystal's structure and ground state.", "The magnetic order is undecided, since the lowest states are too close to rank with confidence."]}, "run_times": {"this_property": ["r²SCAN single point with independent-particle optics (10 atoms, 676 k-points, 338-point k-mesh for the optics, 183 bands, k·p interpolation between the k-points, spin-polarised): 97 s on 16 vCPUs (AMD EPYC)."]}}